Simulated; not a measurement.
{"formula": "Ba3FeS5", "space_group": "Pnma", "property": "magnetic moments under pressure", "method": {"name": "r²SCAN+rVV10, from cells of slightly less and more volume with the shape and atoms relaxed, at 0 K", "program": "dft", "known_error": "In our tests of r²SCAN on three strongly magnetic metals, the net moment's fall with pressure was within 12% of the measured one in two of them, but three times too small in YFe₂, and in 29 crystals whose d ln m/d ln V was 1 or more, another meta-GGA found no magnetic order in half, and typically differed by a factor of two in the rest."}, "notes": ["The remaining notes are on the crystal's structure and ground state.", "Without a U, r²SCAN+rVV10 can turn an insulating sulfide or selenide with moments into a metal, as r²SCAN did GaV₄S₈ in our tests, though most such metals had no gap in HSE06 either.", "r²SCAN+rVV10 can give a metal moments that are too large, or that the real one lacks, and can choose the wrong order."], "caution": "Some of these results are doubtful; see the notes after them.", "values": {"log_moment_slope_with_log_volume": 0.19, "hydrostatic_bulk_modulus_GPa": 45.9}, "structure": {"cell": {"a": 11.798, "b": 9.639, "c": 8.462}, "sites": [["Ba", "4c", 0.0205, 0.25, 0.0981], ["Ba", "8d", 0.1797, 0.0177, 0.5838], ["Fe", "4c", 0.4056, 0.25, 0.8082], ["S", "4c", 0.2229, 0.25, 0.8599], ["S", "4c", 0.2597, 0.25, 0.3216], ["S", "4c", 0.5019, 0.25, 0.0272], ["S", "8d", 0.0538, 0.5543, 0.1907]], "relaxed_in": "r²SCAN+rVV10", "starting_structure": "a calculated one from the Materials Project"}, "ground_state": {"method": "r²SCAN+rVV10", "program": "dft", "energy_above_hull_meV_per_atom": 16, "magnetic_order": "ferromagnetic"}, "notes_on_the_results": {"notes": ["With 2% less and more volume (steps of 0.02 in ln V), and the shape and atoms relaxed, in the same magnetic order, the pressure changes by +0.96 and −0.88 GPa, which is a bulk modulus of 45.9 GPa. Each 1% of volume changes a by 0.41%, b by 0.20% and c by 0.39%.", "The integral of the spin density's size, which is 0.51 μB per atom, changes by −0.42% when squeezed and by +0.34% when stretched, so d ln m/d ln V is 0.19. The net moment doesn't change.", "Its elastic constants didn't settle whether the structure is mechanically stable, and these results are for it with its symmetry kept.", "The remaining notes are on the crystal's structure and ground state.", "Learned potentials relaxed some other structures of this formula and put them higher, and DFT didn't calculate them, so one may still be lower.", "The ground state's Fermi level lies about 0.5 eV below a gap of about 0.6 eV, with 4 holes between them for every 36 atoms."]}, "run_times": {"this_property": ["r²SCAN+rVV10 relaxation in a fixed cell, 8 runs (36 atoms, 96 k-points, spin-polarised): from 79 s (2 steps) to 5.2 min (3 steps) on 16 vCPUs, summing to 21 min."]}}